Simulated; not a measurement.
{"formula": "Ba2CaWN4", "space_group": "Fddd", "property": "phonon spectrum", "method": {"name": "harmonic phonons by finite displacements in r²SCAN", "program": "The DFT code for the forces and phonopy 4.13 for the interpolation, with our own scripts for the force constants and sums", "known_error": "In our tests of r²SCAN on insulators without moments, the highest optical frequency at Γ, without any longitudinal shift, was typically 1.3% from the measured one (91 crystals) and the entropy at 298 K 1.2% (62), with nine in ten within about 6 and 4%, but one soft polar mode was 30% too low."}, "notes": ["The force constants are from frozen waves at 5 distinct wavevectors, on a superlattice that is at least 16 Å across.", "The LO–TO splitting is from Born charges and ε∞ found by perturbation theory with r²SCAN.", "The sums over the modes are given whether or not the crystal survives to each temperature, and leave out anharmonicity and thermal expansion.", "An instability between the calculated wavevectors could be missed, as could a weak one to a uniform strain.", "The Debye temperature is that of a Debye spectrum with the same mean frequency, and can lie far from the usual one, which rests on the sound waves.", "The dispersion's lines are in the reciprocal axes of the conventional cell, and run from Γ up to the wave that doubles the primitive cell. A point with * is interpolated, which is least sure for the lowest branches, and can make a real mode imaginary. At ζ = 0 the longitudinal modes have their shift for that direction. Only the lowest and the highest modes are listed, and … stands for the rest.", "Wavevectors q are in the reciprocal axes of the conventional cell.", "The values leave out spin–orbit coupling.", "The remaining notes are on the crystal's structure and ground state.", "A real form can lie above another if it is made at high pressure or temperature. DFT can also misrank two forms, as r²SCAN puts rutile above anatase, and hcp Co above bcc.", "The gap in r²SCAN is typically 20 to 30% too narrow, by our tests."], "values": {"has_imaginary_modes": false, "highest_frequency_cm-1": 912, "optical_frequencies_at_gamma_cm-1": [49, 53, 55, 58, 60, 69, 70, 71, 72, 74, 76, 78, 81, 83, 84, 87, 89, 90, 90, 91, 95, 96, 98, 102, 108, 108, 109, 110, 114, 120, 121, 123, 129, 133, 139, 143, 147, 161, 164, 168, 170, 181, 192, 201, 207, 216, 222, 222, 228, 244, 250, 260, 261, 269, 276, 277, 284, 332, 337, 338, 343, 344, 347, 360, 361, 362, 373, 373, 377, 379, 380, 386, 386, 398, 418, 433, 444, 710, 710, 722, 725, 730, 744, 745, 757, 758, 762, 773, 799, 906, 907, 909, 910], "frequencies_at_zone_boundary_cm-1": {"q = (0, 0, 1)": [15, 15, 45, 45, 49, 49, 62, 62, 65, 65, 70, 70, 80, 80, 81, 81, 85, 85, 87, 87, 88, 88, 96, 96, 101, 101, 105, 105, 105, 105, 109, 109, 125, 125, 128, 128, 142, 142, 156, 156, 165, 165, 173, 173, 182, 182, 199, 199, 221, 221, 229, 229, 243, 243, 258, 258, 274, 274, 287, 287, 321, 321, 347, 347, 356, 356, 362, 362, 370, 370, 373, 373, 376, 376, 384, 384, 418, 418, 446, 446, 714, 714, 716, 716, 744, 744, 756, 756, 759, 759, 814, 814, 907, 907, 910, 910], "q = (1, 0, 0)": [40, 40, 54, 54, 57, 57, 63, 63, 66, 66, 70, 70, 73, 73, 84, 84, 88, 88, 90, 90, 99, 99, 102, 102, 103, 103, 110, 110, 118, 118, 123, 123, 128, 128, 134, 134, 140, 140, 142, 142, 147, 147, 169, 169, 199, 199, 211, 211, 214, 214, 233, 233, 251, 251, 263, 263, 271, 271, 278, 278, 329, 329, 340, 340, 342, 342, 355, 355, 360, 360, 376, 376, 392, 392, 402, 402, 413, 413, 418, 418, 701, 701, 729, 729, 734, 734, 765, 765, 776, 776, 811, 811, 907, 907, 911, 911], "q = (0, 1, 0)": [41, 41, 51, 51, 59, 59, 61, 61, 67, 67, 74, 74, 79, 79, 82, 82, 86, 86, 93, 93, 95, 95, 100, 100, 100, 100, 102, 102, 116, 116, 126, 126, 127, 127, 131, 131, 149, 149, 153, 153, 159, 159, 160, 160, 179, 179, 214, 214, 221, 221, 228, 228, 249, 249, 263, 263, 268, 268, 282, 282, 332, 332, 332, 332, 347, 347, 358, 358, 360, 360, 377, 377, 380, 380, 402, 402, 413, 413, 429, 429, 702, 702, 730, 730, 734, 734, 754, 754, 797, 797, 802, 802, 907, 907, 912, 912], "q = (1/2, 1/2, 1/2)": [41, 41, 49, 53, 54, 57, 58, 60, 69, 70, 71, 74, 77, 81, 81, 84, 85, 89, 89, 91, 94, 95, 96, 98, 99, 99, 102, 106, 109, 114, 119, 120, 124, 126, 127, 131, 141, 149, 151, 151, 152, 164, 169, 179, 181, 184, 187, 205, 206, 224, 225, 231, 251, 256, 264, 266, 275, 276, 280, 284, 326, 331, 338, 341, 347, 350, 357, 361, 364, 366, 373, 375, 375, 384, 396, 403, 405, 416, 426, 434, 706, 708, 728, 733, 738, 740, 748, 763, 765, 792, 795, 815, 908, 909, 909, 910]}, "dispersion_cm-1": {"(ζ, 0, 0)": {"ζ = 0": [0, 0, 0, 49, 53, 55, 60, 69, 70, 71, 72, 74, 74, 76, 81, 81, 84, "…", 826, 906, 907, 909, 910], "ζ = 1/2*": [34, 36, 45, 47, 57, 61, 62, 64, 69, 70, 70, 73, 74, 74, 82, 83, "…", 822, 906, 907, 910, 911], "ζ = 1": [40, 40, 54, 54, 57, 57, 63, 63, 66, 66, 70, 70, 73, 73, 84, 84, 88, 88, 90, 90, 99, 99, 102, 102, 103, 103, 110, 110, 118, 118, "…", 765, 765, 776, 776, 811, 811, 907, 907, 911, 911]}, "(0, ζ, 0)": {"ζ = 0": [0, 0, 0, 49, 53, 55, 58, 60, 69, 70, 71, 72, 74, 76, 78, 81, 83, "…", 810, 906, 907, 909, 910], "ζ = 1/2*": [31, 36, 51, 51, 53, 54, 54, 60, 65, 69, 70, 75, 78, 79, 80, "…", 808, 908, 908, 909, 910], "ζ = 1": [41, 41, 51, 51, 59, 59, 61, 61, 67, 67, 74, 74, 79, 79, 82, 82, 86, 86, 93, 93, 95, 95, 100, 100, 100, 100, 102, 102, 116, 116, "…", 754, 754, 797, 797, 802, 802, 907, 907, 912, 912]}, "(0, 0, ζ)": {"ζ = 0": [0, 0, 0, 49, 53, 55, 58, 60, 69, 70, 72, 74, 74, 76, 78, 81, 83, "…", 827, 906, 907, 909, 910], "ζ = 1/2*": [21, 23, 35, 38, 39, 59, 61, 61, 68, 69, 73, 75, 76, 79, 79, 80, "…", 823, 906, 907, 909, 910], "ζ = 1": [15, 15, 45, 45, 49, 49, 62, 62, 65, 65, 70, 70, 80, 80, 81, 81, 85, 85, 87, 87, 88, 88, 96, 96, 101, 101, 105, 105, 105, 105, "…", 756, 756, 759, 759, 814, 814, 907, 907, 910, 910]}}, "density_of_states": {"bin_width_cm-1": 50, "percent_of_modes": [4, 22, 15, 8, 6, 8, 6, 11, 5, 0, 0, 0, 0, 0, 7, 4, 2, 0, 4]}, "mean_frequency_cm-1": 295, "mean_frequency_by_element_cm-1": {"Ba": 90, "Ca": 225, "W": 197, "N": 439}, "debye_temperature_of_the_mean_frequency_K": 566, "widest_gap_cm-1": 254, "branch_groups": [{"branches": 60, "range_cm-1": [0, 292], "kinetic_energy_percent": {"Ba": 40, "N": 25, "Ca": 19, "W": 16}}, {"branches": 20, "range_cm-1": [319, 446], "kinetic_energy_percent": {"N": 90}}, {"branches": 12, "range_cm-1": [700, 827], "kinetic_energy_percent": {"N": 91}}, {"branches": 4, "range_cm-1": [906, 912], "kinetic_energy_percent": {"N": 100}}], "zero_point_energy_meV_per_atom": 54.8, "vibrational_free_energy_meV_per_atom": {"50 K": 54, "100 K": 51, "200 K": 35, "298 K": 10, "600 K": -104, "1000 K": -311}, "vibrational_entropy_J_per_K_mol_atoms": {"50 K": 3.7, "100 K": 10.1, "200 K": 20.4, "298 K": 28.0, "600 K": 43.4, "1000 K": 55.6}, "isochoric_heat_capacity_J_per_K_mol_atoms": {"50 K": 6.5, "100 K": 12.0, "200 K": 17.6, "298 K": 20.3, "600 K": 23.4, "1000 K": 24.3}, "isochoric_specific_heat_at_298_K_J_per_g_K": 0.293, "mean_on_site_force_constant_N_per_m": {"Ba": 79, "Ca": 133, "W": 813, "N": 215}, "rms_displacement_along_one_axis_at_298_K_Å": {"Ba": 0.102, "Ca": 0.093, "W": 0.071, "N": 0.123}, "rms_displacement_along_one_axis_at_0_K_Å": {"Ba": 0.04, "Ca": 0.048, "W": 0.029, "N": 0.068}, "rms_displacement_by_axis_at_298_K_Å": {"Ba": {"a": 0.101, "b": 0.09, "c": 0.114}, "Ca": {"a": 0.105, "b": 0.092, "c": 0.079}, "W": {"a": 0.069, "b": 0.062, "c": 0.081}, "N": {"a": 0.121, "b": 0.121, "c": 0.128}}}, "structure": {"origin_choice": 2, "cell": {"a": 10.842, "b": 11.998, "c": 17.967}, "sites": [["Ba", "16e", 0.3049, 0.125, 0.125], ["Ba", "16g", 0.125, 0.125, 0.5133], ["Ca", "16g", 0.125, 0.125, 0.2859], ["W", "16f", 0.125, 0.3825, 0.125], ["N", "32h", 0.0147, 0.0261, 0.3828], ["N", "32h", 0.1163, 0.2919, 0.2093]], "relaxed_in": "r²SCAN", "starting_structure": "a measured one from the Crystallography Open Database"}, "ground_state": {"method": "r²SCAN", "program": "dft", "energy_above_hull_meV_per_atom": 12, "magnetic_order": "none"}, "notes_on_the_results": {"notes": ["The optical frequencies at Γ are without the shift of the longitudinal modes, which takes none above the highest.", "The zone's boundary is listed only where a wave doubles the cell. The softest mode there has 54% of its kinetic energy on Ba, 20% on W and 17% on N. N moves furthest.", "The remaining notes are on the crystal's structure and ground state.", "The crystal lies 12 meV per atom above another structure of this formula, one built by analogy with a form of Ba₂CaMoN₄, in space group Pbca."]}, "run_times": {"this_property": ["r²SCAN single point, 114 runs: from 16 s (32 atoms, 4×4×4 k-mesh) to 1.9 min (64 atoms, 32 k-points) on 16 vCPUs (AMD EPYC), summing to 2.2 h.", "r²SCAN DFPT permittivity and Born charges with their ground state (32 atoms, 32 k-points, further k-points of its own for the field's response): 61 s on 16 vCPUs (AMD EPYC).", "phonopy, phonon spectrum and thermal properties from given force constants (32 atoms): 29 s on 4 vCPUs (Intel Xeon).", "phonopy, phonon density of states from given force constants (32 atoms): 10 s on 4 vCPUs (Intel Xeon).", "phonopy, phonon dispersion from given force constants (32 atoms): 2 s on 4 vCPUs (Intel Xeon).", "Together these used 36 vCPU-hours."]}}